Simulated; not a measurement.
{"formula": "ZnSb", "space_group": "Pbca", "property": "an insulator's optical gap, which is its quasiparticle gap less the exciton's binding", "method": {"name": "G₀W₀ with the Wannier–Mott model, starting from the crystal as relaxed in r²SCAN", "program": "dft", "as_run": ["Optical gap by G₀W₀, with the Wannier–Mott model in place of the Bethe–Salpeter equation, in the DFT code, from r²SCAN's states on its structure from r²SCAN. Spin–orbit coupling, phonons and the ions' screening are left out."], "by_quantity": ["optical gap: G₀W₀ and the Wannier–Mott model, for the lowest exciton, which may be dark or indirect; estimated for the indirect exciton, with the direct one at 0.88 eV, and with the binding by the Wannier–Mott model"], "in_general": "The lowest singlet exciton's binding energy is taken off G₀W₀'s gap from r²SCAN, which copper can make 1 eV too low. Spin–orbit coupling, phonons and the ions' screening are left out. The result missed 45 measured optical gaps above 3 eV by 0.4 eV on average, against HSE06's 0.8. It was 0.3 eV too high in d⁰ and f⁰ oxides under 5 eV, probably partly because our basis is incomplete, and averaged 0.3 too low above 5 eV. The DFT code calculates the quasiparticle levels and solves the equation. Our own scripts extrapolate both in k-points and basis, subtract the binding from the gap, and use the Wannier–Mott formula for an exciton that is too wide.", "caveats": ["No parameter was fitted to measurement, but r²SCAN is G₀W₀'s usual start here because it came nearest to measured gaps in tests, which may have included this crystal."]}, "notes": ["Optical gap by G₀W₀, with the Wannier–Mott model in place of the Bethe–Salpeter equation, in the DFT code, from r²SCAN's states on its structure from r²SCAN. Spin–orbit coupling, phonons and the ions' screening are left out."], "values": {"optical_gap_by_G₀W₀_and_the_Wannier–Mott_model_in_eV": "0.57 (estimated for the indirect exciton, with the direct one at 0.88 eV, and with the binding by the Wannier–Mott model)", "energy_of_the_lowest_direct_exciton_by_G₀W₀_and_the_Wannier–Mott_model_in_eV": 0.88, "excess_of_the_least_direct_gap_over_the_band_gap_by_G₀W₀_before_the_exciton_in_eV": 0.31, "binding_energy_of_the_exciton_that_the_optical_gap_counts_in_eV": "0.0 (by the Wannier–Mott model)", "band_gap_by_G₀W₀_before_the_exciton_in_eV": 0.57, "is_found_to_have_a_dark_or_weak_lowest_exciton_with_no_bright_line_within_0.4_eV_(counted_as_no_if_its_brightness_isn't_calculated)": false}, "structure": {"cell": {"a": 6.22, "b": 7.729, "c": 8.138}, "sites": [["Zn", "8c", 0.0366, 0.1041, 0.1269], ["Sb", "8c", 0.1416, 0.5832, 0.8914]], "relaxed_in": "r²SCAN", "starting_structure": "a measured one from the Crystallography Open Database"}, "notes_on_the_results": {"notes": ["Band gap by G₀W₀: 0.57 eV, indirect, from a point near k = (0.43, 0, 0) to a point near k = (0.27, 0.24, 0.12). At their nearest, the two edges' k-points lie 0.27 Å⁻¹ apart. The least direct gap is 0.88 eV, at a point near k = (0.47, 0, 0). Here k is in the reciprocal axes of the conventional cell.", "The bands' curvature at r²SCAN's least direct gap suggests an exciton with a radius of 177 Å, too wide for the equation's k-meshes, so the equation wasn't tried. The Wannier–Mott model stands in, with r²SCAN's masses and an electronic permittivity of 21.73 by perturbation theory. It gives a binding energy of 0.00 eV. The exciton's brightness isn't calculated.", "Optical gap: 0.57 eV, with a numerical error of about 0.07 eV. That is an estimate of the indirect exciton's energy. Only the direct exciton is calculated, which lies at 0.88 eV, and the indirect one is taken to be bound as strongly. Light makes an indirect exciton only with a phonon, so absorption begins weakly.", "Spin–orbit coupling narrows r²SCAN's gap by 0.02 eV, which isn't included."], "on_the_method": {"caveats": ["The bands' curvature at r²SCAN's least direct gap suggests an exciton with a radius of 177 Å, too wide for the equation's k-meshes, so the equation wasn't tried. The Wannier–Mott model stands in, with r²SCAN's masses and an electronic permittivity of 21.73 by perturbation theory. It gives a binding energy of 0.00 eV.", "Optical gap: 0.57 eV, with a numerical error of about 0.07 eV. That is an estimate of the indirect exciton's energy."], "uncertainty_of_the_calculation": {"optical gap": "0.07 eV"}}}, "run_times": {"this_calculation": ["G₀W₀@r²SCAN quasiparticle energies with their ground state, 2 runs (16 atoms): 3.2 min (2 k-points, 2,047 bands, 165 eV screening cutoff) and 5.1 min (16 k-points, 996 bands, 100 eV screening cutoff) on 16 vCPUs (AMD EPYC).", "G₀W₀@r²SCAN quasiparticle energies with their ground state, 2 runs (16 atoms): 6.2 min (32 k-points, 996 bands, 100 eV screening cutoff) and 7.2 min (2 k-points, 3,889 bands, 260 eV screening cutoff) on 60 vCPUs (AMD EPYC).", "G₀W₀@r²SCAN quasiparticle energies with their ground state, 2 runs (16 atoms, 2 k-points): 67 s (996 bands, 100 eV screening cutoff) and 2.4 min (1,120 bands, 105 eV screening cutoff) on 4 vCPUs (AMD EPYC).", "r²SCAN single point with band energies, 3 runs (16 atoms): from 15 s (72 k-points, bands at 4 k-points) to 18 s (96 k-points, bands at 1 k-point) on 4 vCPUs (AMD EPYC), summing to 50 s.", "r²SCAN single point with band energies (16 atoms, 96 k-points, bands at 53 k-points): 11 s on 16 vCPUs (AMD EPYC).", "r²SCAN DFPT permittivity and Born charges with their ground state (16 atoms, 210 k-points, 1,400-point k-mesh for the field's response in a reduced basis): 14 min on 16 vCPUs (AMD EPYC).", "r²SCAN+SOC single point with band energies (16 atoms, 48 k-points, with a search for the band edges over many further k-points): 16 min on 16 vCPUs (AMD EPYC).", "Together these used 24 vCPU-hours."]}}